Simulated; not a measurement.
{"formula": "SnS2", "space_group": "R-3m", "property": "self-trapping of a carrier as a small polaron", "of": {"carrier": "hole"}, "method": {"name": "r²SCAN+rVV10 supercell at one k-point, searched from several distortions in PBEsol, with the carrier's self-interaction avoided by taking its energy from an orbital of the distorted, neutral cell and its forces from a run with a twentieth of it, and corrected for the cell's size", "program": "VASP 6.6.1, with our DFT code for the permittivities, and pydefect 0.10.1 for the correction", "known_error": "In 34 cases in oxides and halides, of which only three were free holes, it agreed with measurement on whether a carrier traps itself."}, "notes": ["A starting distortion around a single atom was calculated for S, and for no other element.", "Only a few of the crystal's bonds and sites were distorted, so a trap elsewhere isn't ruled out.", "The values leave out spin–orbit coupling.", "The remaining notes are on the crystal's structure and ground state.", "The gap in r²SCAN+rVV10 is typically 20 to 30% too narrow, by our tests."], "caution": "Some of these results are doubtful; see the notes after them.", "structure": {"cell": {"a": 3.661, "c": 53.699}, "sites": [["Sn", "3a", 0, 0, 0], ["Sn", "6c", 0, 0, 0.4445], ["S", "6c", 0, 0, 0.1385], ["S", "6c", 0, 0, 0.2494], ["S", "6c", 0, 0, 0.3606]], "relaxed_in": "r²SCAN+rVV10", "starting_structure": "a calculated one from the Materials Cloud three-dimensional crystals database, as copied in the data set Massive Atomic Diversity"}, "values": {"trapping_energy_eV": 0.0}, "ground_state": {"method": "r²SCAN+rVV10", "program": "our DFT code", "energy_above_hull_meV_per_atom": 0, "magnetic_order": "none"}, "notes_on_the_results": {"notes": ["The supercell has 63 atoms, and its images lie 9.7 Å apart. In that cell, at one mean-value k-point, away from Γ, VASP relaxed five starting distortions with PBEsol, and then with r²SCAN+rVV10 the two lowest that stayed localised. In r²SCAN+rVV10, at that k-point, the undistorted cell's highest filled orbital is 94% on S and 6% on Sn, counting only what lies within spheres about the atoms.", "No self-trapped hole was found. Held on a pair of S that were 3.62 Å apart, it costs 0.03 eV more than a free hole at the valence-band top, and is on the verge of spreading out. So the trapping energy is given as 0, though that cost is within this method's error. A large polaron, wider than the cell, isn't ruled out."]}, "run_times": {"this_property": ["Our DFT code, r²SCAN single point, 2 runs (9 atoms): 4 s (49 k-points) and 8 s (200 k-points) on 4 vCPUs (AMD EPYC).", "Our DFT code, r²SCAN single point with band energies, 2 runs (9 atoms, 49 k-points): 6 s (bands at 28 k-points) and 8 s (bands at 39 k-points) on 4 vCPUs (AMD EPYC).", "Our DFT code, r²SCAN DFPT Γ-point phonons, permittivity and Born charges with their ground state (9 atoms, 100 k-points, further k-points of its own for the field's response): 23 s on 16 vCPUs (AMD EPYC).", "pydefect, finite-size charge corrections, 7 runs: 4 to 13 s each on 4 vCPUs (AMD EPYC), summing to 53 s."]}}